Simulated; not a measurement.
{"formula": "AgInS2", "space_group": "R-3m", "property": "band gap", "method": {"name": "HSE06, without phonons or spin–orbit coupling, but for the values that name the coupling", "program": "dft", "known_error": "In our tests on 80 compounds of Cu or Ag, HSE06 missed the measured gap by 0.35 eV on average, and was usually too narrow."}, "notes": ["HSE06's band edges were sought on its k-mesh, at points where the ground state's bands lie at or near their edges, and where its own levels pointed to a narrower gap. So a place that symmetry doesn't fix is usually taken from those bands, and is only rough.", "Coordinates of k are in the reciprocal axes of the conventional cell.", "The remaining notes are on the crystal's structure and ground state.", "A crystal with this formula and space group has been made, but this one began from another, predicted structure, and needn't have the same arrangement of atoms."], "structure": {"cell": {"a": 3.852, "c": 22.443}, "sites": [["Ag", "3a", 0, 0, 0], ["In", "3b", 0, 0, 0.5], ["S", "6c", 0, 0, 0.1046]], "relaxed_in": "r²SCAN", "starting_structure": "a calculated one from the Alexandria database"}, "values": {"band_gap_eV": 1.94, "gap_type": "indirect", "valence_top_at": "near k = (0, 0.22, 0.86)", "conduction_bottom_at": "Γ", "least_direct_gap_eV": 2.11, "least_direct_gap_at": "Γ", "band_gap_with_spin_orbit_eV": 1.94}, "measured": ["Measured on InAgS2 (I-42d): band gap 1.86 eV (300 K, polarized electroreflectance).", "Measured on AgInS2 (phase not stated): band gap 1.9 eV (300 K, thermal gap).", "Measured on AgInS2 (chalcopyrite, I-42d): band gap 1.87 eV (direct).", "Measured on AgInS2 (chalcopyrite, I-42d): band gap 1.91 eV (300 K, direct, unpolarised light, photoconductivity).", "Measured on AgInS2 (chalcopyrite, I-42d): band gap 1.9 eV (298 K, low-temperature form)."], "ground_state": {"method": "r²SCAN", "program": "dft", "energy_above_hull_meV_per_atom": 43, "band_gap_eV": 1.42, "magnetic_order": "none"}, "notes_on_the_results": {"notes": ["Spin–orbit coupling doesn't change the gap in r²SCAN on this structure, and so is taken not to change HSE06's.", "The remaining notes are on the crystal's structure and ground state.", "The crystal lies 43 meV per atom above another structure of this formula, a measured one (COD 1509402) in space group I-42d."]}, "run_times": {"this_property": ["HSE06 single point with band energies (4 atoms, 196 k-points, bands at 4 k-points): 20 s on 16 vCPUs (AMD EPYC).", "r²SCAN+SOC single point with band energies (4 atoms, 100 k-points, with a search for the band edges over many further k-points): 8 s on 16 vCPUs (AMD EPYC).", "Together these used 7.5 vCPU-minutes.", "Of these, the runs added for a study of the band edges with spin–orbit coupling (methods run: r²SCAN+SOC) used 2.1 vCPU-minutes.", "A calculation may also rest on runs that weren't added for it."]}}